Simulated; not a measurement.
{"formula": "SrNi2P2", "space_group": "I4/mmm", "property": "plasma frequency and Fermi velocity", "method": {"name": "r²SCAN", "program": "The DFT code and BoltzTraP2 26.3.1", "known_error": "In our tests on 28 metals, its plasma frequencies missed the measured ones by 13% in the median and were mostly too high, most of all in the magnets Fe and FeSn, at 1.7 and 2.6 times the measured."}, "notes": ["BoltzTraP2 interpolated the bands from 210 irreducible k-points. The sums over the Fermi surface are at 300 K, without spin–orbit coupling. The plasma frequency is Drude's, unscreened. All electrons are taken to have one mean free path λ, which isn't calculated. Correlations that make electrons heavier are left out."], "values": {"plasma_frequency_eV": 4.89, "rms_fermi_velocity_1e5_m_per_s": 5.11, "resistivity_times_mean_free_path_1e-16_ohm_m2": 10.8, "lowest_plasma_frequency_eV": 3.05, "highest_plasma_frequency_eV": 5.58, "resistivity_times_mean_free_path_along_best_axis_1e-16_ohm_m2": 8.33, "resistivity_times_mean_free_path_along_worst_axis_1e-16_ohm_m2": 26.5}, "structure": {"cell": {"a": 3.887, "c": 11.105}, "sites": [["Sr", "2a", 0, 0, 0], ["Ni", "4d", 0, 0.5, 0.25], ["P", "4e", 0, 0, 0.3485]], "relaxed_in": "r²SCAN", "starting_structure": "a calculated one from the Materials Project"}, "ground_state": {"method": "r²SCAN", "program": "dft", "energy_above_hull_meV_per_atom": 0, "magnetic_order": "none"}, "notes_on_the_results": {"notes": ["The plasma frequency is 5.58 eV in the ab plane and 3.05 along c, with a root mean square of 4.89.", "The resistivity times λ is 8.33 × 10⁻¹⁶ Ω m² in the ab plane and 26.5 along c, with a harmonic mean of 10.8.", "The remaining notes are on the crystal's structure and ground state.", "The crystal's relaxation began in space group Immm with 15 atoms in the primitive cell, and ended within 0.03 Å of the higher symmetry of space group I4/mmm."]}, "run_times": {"this_property": ["r²SCAN single point with band energies, 3 runs (5 atoms, 512 k-points): from 8 s (bands at 89 k-points) to 15 s (bands at 320 k-points) on 4 vCPUs (AMD EPYC), summing to 36 s.", "BoltzTraP2, band interpolation and Boltzmann transport, 2 runs (5 atoms, 4 bands): 6 s (89 irreducible k-points) and 6 s (210 irreducible k-points) on 4 vCPUs (AMD EPYC).", "Together these used 3.2 vCPU-minutes."]}}